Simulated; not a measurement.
{"formula": "C", "space_group": "Fd-3m", "property": "the elastic constants, and the bulk, shear and Young's moduli", "method": {"name": "small strains, starting from the crystal as relaxed in PBE", "program": "our DFT code", "run_in": "PBE", "as_run": ["Our DFT code strained the relaxed crystal, in PBE."], "in_general": "The cell is strained slightly along each independent direction, its atoms are relaxed, and the elastic constants are read from the stresses, in the ground state's own method and magnetic order. The moduli are Hill's means for a dense polycrystal at 0 K. They say how a perfect crystal gives at first, and nothing of when it yields or breaks. Our DFT code, VASP or ABINIT gives the forces and stresses, and our own scripts fit the constants to them. Outside our DFT code they also relax the atoms, and they correct VASP's stress for its cutoff."}, "notes": ["Our DFT code strained the relaxed crystal, in PBE."], "structure": {"origin_choice": 2, "cell": {"a": 3.572}, "sites": [["C", "8a", 0.125, 0.125, 0.125]], "relaxed_in": "PBE", "starting_structure": "a measured one from the Crystallography Open Database"}, "values": {"bulk_modulus_in_GPa": 434, "shear_modulus_in_GPa": 518, "Young's_modulus_in_GPa": 1111}, "notes_on_the_results": {"notes": ["Elastic constants in GPa (atoms relaxed under strains of about 1%): C₁₁ = 1051, C₁₂ = 125, C₄₄ = 558.", "A polycrystal, by Hill's mean: bulk modulus 434 GPa, shear modulus 518 GPa, Young's modulus 1111 GPa, Poisson's ratio 0.07."]}, "run_times": {"this_calculation": ["Our DFT code, PBE relaxation in a fixed cell for the elastic constants, 2 runs (2 atoms, 12×12×12 k-mesh, 3 steps): 1 to 2 s each on 4 vCPUs (Intel Xeon)."]}}